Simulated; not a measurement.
{"series": "Guests put into the same voids of amorphous Ni₅₀Zr₅₀, in which only the guest changes", "guest": "Ge", "host": "amorphous Ni₅₀Zr₅₀", "what": "One extra Ge atom, put in turn into each cell's roomiest void and the roomiest that lies 4.5 Å or more from that, and the lowest way that was found out of the place in which it comes to rest. That can be the site of a host atom, which it has pushed away. These are single hops, often uphill or with neighbours moving too, and not a path across the film.", "method": "Plane-wave PAW DFT in our DFT code, in neutral cells at the host's own lattice, with a Gaussian smearing of 0.1 eV and no vibrational terms. r²SCAN relaxed the atoms to about 0.025 eV/Å, and ran climbing-image elastic bands to 0.06, at the one k-point (¼, ¼, ¼) and without the program's default test that a top has only one unstable direction. Its energies are single points with a search for lower electronic states, on a shifted 2×2×2 mesh, with a smooth cutoff centred on 510 eV, and are extrapolated to no smearing. PBEsol and RPBE have the same structures, scaled to the host's volume in that functional, with no relaxation or search of their own, so a very low barrier can come out negative. They start from r²SCAN's state, or for a foreign guest from V to Ni afresh, with a moment on it.", "search": "The learned potential PET-MAD-S 1.6 let the guest fall, up to six times, to any lower state that it found within 2 Å or behind a barrier under 0.3 eV. It then pulled it in up to 16 directions until it rested in a well 2 Å or more away, and relaxed up to six of those paths. r²SCAN ran up to four of the lowest. From r²SCAN's start, another learned potential then made bands to up to 32 points around the guest, and r²SCAN ran up to three of the lowest. Where r²SCAN met a lower start, both searches proposed again from there, for up to six rounds in all. r²SCAN's lowest band from the last start that moves the guest 1.8 Å or more is given, with any that ends in a well preferred.", "definitions": "The solution energy is the cell's with the guest, less the host's and that of an atom of the guest's element. Where the host relaxed to a lower state once the guest was taken out, that state is the reference (host_settled_by_eV). The barrier is the path's top over its start, and the top over the element is the sum of those two. Any settling of the glass along the path counts in its top and end. An element's reference is its crystal, relaxed in each functional: diamond-type Ge. A rate is (kT/h) exp(−barrier/kT), with that prefactor assumed, for a guest that is already at the start. It ignores the hop back, and so is no rate of diffusion. Neighbours lie within 0.45 Å of the sum of the two covalent radii. Charges and volumes are Bader's, and are null where the program warned of unstable basins at or beside the guest, and for Be, whose charges proved erratic. Moments are Hirshfeld's, and in a host that is otherwise no magnet a small one on the cell alone may be an artefact. atoms_near lists those within 3.6 Å of the guest, by their x, y and z from it in Å. band is at the one k-point, and gives each image's distance of the guest from its start in Å, and its energy in eV. Of the other bands, an unfinished one was usually stopped as too high, so its top is no saddle, and one to no well ends under 0.05 eV below its top. band's_warnings are the program's own codes. estimated_change_at_a_relaxed_volume_eV comes from the pressures and the bulk modulus, and isn't included in any value.", "lab_check": "This missed its check. In 16 scored cases in glasses of metals alone, the main method's mean barrier was on average 48% from the measured activation energy of diffusion (Hahn et al., 1987; Dörner and Mehrer, 1991; Sharma et al., 1994; Faupel et al., 2003; Rigoni et al., 2024), and too low in all, where our mark was 20%. So these single hops' barriers and rates shouldn't be taken for those of long-range diffusion. Changes between guests in one glass were off by a mean of 0.18 eV, or 65% of their measured size, and 8 of the 8 over 0.3 eV had the right sign. Ag's mean barrier in CuZr was 32% over a doubtful measurement that we had set aside beforehand. No solution energy was checked.", "known_errors": "Sites differ, so in nitrides and carbides a case's mean solution energy has a standard error of about 0.24 eV (34% of its typical size), and its mean barrier one of 0.23 eV (18%). In other hosts those are 0.16 eV (26%) and 0.18 eV (16%). A missed path leaves a barrier too high, and a missed site leaves a solution energy too high and usually its barrier too low. A settling of the glass that no run exposed counts as binding, and leaves a solution energy too low. The later rounds of the search lowered the first round's top by over 0.1 eV in 161 of 791 voids. In 5% of hops the motion across the top is chiefly the host's, so the barrier of the guest's own step may differ. In 15 cases, a search twice as hard from another seed moved 90 solution energies by a mean of 0.24 eV (31% of their mean size): 22 down and 14 up by over 0.1 eV, and at worst by 2.0. It moved 88 barriers by a mean of 0.29 eV (22% of their mean size): 22 down and 24 up by over 0.1 eV, and at worst by 2.5. It moved those 15 cases' mean barriers by a mean of 0.16 eV (12% of their mean size). Going from the one k-point to the mesh moved 1309 barriers of voids and vacancies by a mean of 0.05 eV (5% of their mean size), and a 3×3×3 mesh then moved 16 voids' barriers by a mean of 0.02 eV (1% of their mean size). VASP's r²SCAN, on the same structures, differed from 23 barriers by a mean of 0.005 eV (0.5% of their mean size). The test of a top's order left 13 voids' barriers unchanged, 12 of them in metallic glasses. Three more, in trial cells of nitrides, gave no comparison, as the repeat found a lower start. No larger cell was tried.", "the_host": {"cells": "3 periodic cells with no surface, chosen from four or five for a low energy and no strong Bragg peak, though so small a cell can be partly ordered or demixed. Learned potentials quenched them from the melt (NEP89, under 1 GPa, at about 1, 20 and 30 K/ps). The learned PET-MAD-S 1.6 annealed each briefly and kept whichever of 380 or more local disturbances, swaps of unlike atoms among them, lowered it, and r²SCAN relaxed it to about zero stress. Such a glass can still settle further, and a deposited film can be more porous, less pure or crystalline.", "atoms_in_a_cell": {"Ni": 50, "Zr": 50}, "in_r²SCAN_without_spin": {"density_g_cm3": 7.52, "one_cell's_rough_bulk_modulus_GPa": 140, "states_at_the_Fermi_level_per_eV_and_atom": 0.84, "mean_Bader_charges_e": {"Ni": -1.28, "Zr": 1.28}}}, "over_the_voids": {"solution_energy_eV": {"count": 6, "mean": {"r²SCAN": -0.96, "PBEsol": -0.96, "RPBE": -0.76}, "r²SCAN's_range": [-1.29, -0.71], "r²SCAN's_standard_error": 0.11, "methods'_agreement_beyond_0.05_eV": {"on_each_member's_sign": {"agree": 6, "disagree": 0}, "on_each_pair's_order": {"agree": 12, "disagree": 1, "too_close_to_tell": 2}}}, "barrier_eV": {"count": 6, "mean": {"r²SCAN": 0.86, "PBEsol": 0.83, "RPBE": 0.8}, "r²SCAN's_range": [0.35, 1.5], "r²SCAN's_standard_error": 0.17, "methods'_agreement_beyond_0.05_eV": {"on_each_member's_sign": {"agree": 6, "disagree": 0}, "on_each_pair's_order": {"agree": 14, "disagree": 0, "too_close_to_tell": 1}}}, "top_over_the_element_eV": {"count": 6, "mean": {"r²SCAN": -0.1, "PBEsol": -0.14, "RPBE": 0.04}, "r²SCAN's_range": [-0.38, 0.57], "r²SCAN's_standard_error": 0.15, "methods'_agreement_beyond_0.05_eV": {"on_each_member's_sign": {"agree": 5, "disagree": 1}, "on_each_pair's_order": {"agree": 13, "disagree": 0, "too_close_to_tell": 2}}}}, "voids": [{"cell": 1, "solution_energy_eV": {"r²SCAN": -1.26, "PBEsol": -1.28, "RPBE": -1.06}, "barrier_eV": {"r²SCAN": 0.88, "PBEsol": 0.86, "RPBE": 0.87}, "top_over_the_element_eV": {"r²SCAN": -0.38, "PBEsol": -0.42, "RPBE": -0.19}, "end_over_start_eV": {"r²SCAN": 0.49, "PBEsol": 0.49, "RPBE": 0.46}, "log10_of_the_hop's_rate_per_s": {"100 °C": {"r²SCAN": 1.0, "PBEsol": 1.2, "RPBE": 1.2, "spread": 0.2}, "400 °C": {"r²SCAN": 6.6, "PBEsol": 6.7, "RPBE": 6.7, "spread": 0.1}}, "in_r²SCAN": {"start's_distance_from_the_void_Å": 0.4, "at_the_start": {"neighbours": {"Ni": {"count": 4, "shortest_Å": 2.32, "mean_Å": 2.39}, "Zr": {"count": 5, "shortest_Å": 2.71, "mean_Å": 2.82}}, "charge_e": -0.79, "volume_Å³": 17.5, "moment_μB": 0.0, "atoms_near": "Ni -1.39 -1.26 1.35; Ni -1.89 0.92 -1.09; Ni 2.21 -0.56 -0.67; Ni 0.33 -2.46 -0.18; Zr 1.53 -0.56 2.16; Zr 0.20 2.69 -0.61; Zr 0.27 0.14 -2.76; Zr -1.71 1.19 2.03; Zr -2.10 -1.76 -1.13; Ni 0.74 2.15 2.07; Ni 2.38 1.50 -1.98"}, "host_atoms_displaced_over_1_Å_at_the_start": {}, "rise_in_the_cell's_pressure_on_insertion_GPa": 1.4, "estimated_change_at_a_relaxed_volume_eV": {"solution_energy": -0.07, "barrier": 0.0}, "at_the_top": {"neighbours": {"Ni": {"count": 4, "shortest_Å": 2.32, "mean_Å": 2.47}, "Zr": {"count": 6, "shortest_Å": 2.73, "mean_Å": 3.01}}, "charge_e": -0.69, "volume_Å³": 18.8, "moment_μB": 0.0, "atoms_near": "Ni 1.21 -1.76 -0.92; Ni -1.28 1.39 -1.61; Ni 0.32 0.22 2.47; Ni -0.85 -2.41 0.16; Zr -1.16 2.11 1.29; Zr -1.31 -1.23 -2.14; Zr 2.61 0.27 1.18; Ni 2.61 0.20 -1.40; Zr 0.86 2.77 -1.13; Zr -1.99 -0.92 2.40; Zr 0.95 -2.54 1.85; Ni 1.40 2.71 1.47"}, "moving_most_across_the_top": "the guest", "at_the_end": {"neighbours": {"Ni": {"count": 5, "shortest_Å": 2.41, "mean_Å": 2.46}, "Zr": {"count": 5, "shortest_Å": 2.74, "mean_Å": 2.88}}, "charge_e": -0.7, "volume_Å³": 18.0, "moment_μB": 0.0}, "jump_Å": 2.13, "neighbours_left_behind": 3, "other_atoms_that_moved_over_1_Å": ["Ni 2.4"], "band": [[0.0, 0.0], [0.2, 0.12], [0.4, 0.23], [0.7, 0.35], [0.9, 0.68], [1.3, 0.8], [1.7, 0.7], [2.1, 0.57], [2.1, 0.55], [2.1, 0.5]], "other_bands'_tops_eV": ["0.85", "1.32", "1.14 (unfinished)", "1.21 (unfinished)", "1.25 (unfinished)"], "moved_with_spin": false, "rise_in_the_cell's_pressure_from_start_to_top_GPa": 0.01}}, {"cell": 1, "doubts": ["Some of these results are doubtful; see the notes after them."], "solution_energy_eV": {"r²SCAN": -0.71, "PBEsol": -0.7, "RPBE": -0.5}, "barrier_eV": {"r²SCAN": 0.45, "PBEsol": 0.45, "RPBE": 0.45}, "top_over_the_element_eV": {"r²SCAN": -0.26, "PBEsol": -0.25, "RPBE": -0.05}, "end_over_start_eV": {"r²SCAN": -0.61, "PBEsol": -0.61, "RPBE": -0.61}, "log10_of_the_hop's_rate_per_s": {"100 °C": {"r²SCAN": 6.8, "PBEsol": 6.8, "RPBE": 6.9, "spread": 0.1}, "400 °C": {"r²SCAN": 9.8, "PBEsol": 9.8, "RPBE": 9.8, "spread": 0.0}}, "in_r²SCAN": {"start's_distance_from_the_void_Å": 0.8, "at_the_start": {"neighbours": {"Ni": {"count": 4, "shortest_Å": 2.37, "mean_Å": 2.39}, "Zr": {"count": 5, "shortest_Å": 2.72, "mean_Å": 2.84}}, "charge_e": -0.81, "volume_Å³": 18.2, "moment_μB": 0.0, "atoms_near": "Ni 1.13 -2.01 -0.54; Ni 0.27 0.75 2.24; Ni 1.17 2.09 0.19; Ni -0.84 -0.52 -2.20; Zr 1.84 0.28 -1.99; Zr -2.69 -0.15 0.40; Zr -0.32 -1.92 2.01; Zr -0.57 2.38 -1.64; Zr 2.67 -0.11 1.34; Zr -0.83 2.95 1.63"}, "host_atoms_displaced_over_1_Å_at_the_start": {"Ni": 1, "Zr": 1}, "rise_in_the_cell's_pressure_on_insertion_GPa": 1.62, "estimated_change_at_a_relaxed_volume_eV": {"solution_energy": -0.09, "barrier": -0.02}, "at_the_top": {"neighbours": {"Ni": {"count": 4, "shortest_Å": 2.36, "mean_Å": 2.41}, "Zr": {"count": 5, "shortest_Å": 2.68, "mean_Å": 2.86}}, "charge_e": -0.8, "volume_Å³": 18.6, "moment_μB": 0.0, "atoms_near": "Ni 1.30 -1.96 -0.29; Ni 0.08 0.94 2.17; Ni -1.00 -0.04 -2.17; Ni 1.13 2.23 0.33; Zr 1.88 0.47 -1.85; Zr -2.62 0.52 0.67; Zr -0.29 -1.85 2.07; Zr 2.60 -0.07 1.47; Zr -0.63 2.63 -1.43"}, "moving_most_across_the_top": "Ni, 4.6 Å from the guest", "at_the_end": {"neighbours": {"Ni": {"count": 3, "shortest_Å": 2.3, "mean_Å": 2.44}, "Zr": {"count": 6, "shortest_Å": 2.69, "mean_Å": 2.81}}, "charge_e": -1.16, "volume_Å³": 20.4, "moment_μB": 0.0}, "jump_Å": 2.66, "neighbours_left_behind": 5, "other_atoms_that_moved_over_1_Å": ["Ni 1.4", "Ni 1.2", "Ni 1.2", "Ni 1.1", "Ni 1.1", "Ni 1.0", "Zr 1.0"], "band": [[0.0, 0.0], [0.1, 0.21], [0.2, 0.46], [0.2, 0.27], [0.8, 0.31], [1.3, 0.05], [1.7, -0.32], [1.9, -0.36], [2.0, -0.34], [2.4, -0.51], [2.7, -0.72]], "other_bands'_tops_eV": ["0.47", "0.47", "0.75 (unfinished)", "0.87 (unfinished)", "0.89 (unfinished)", "1.27 (unfinished)"], "moved_with_spin": false, "rise_in_the_cell's_pressure_from_start_to_top_GPa": 0.14}, "notes_on_the_results": {"doubts": ["The motion across the top is chiefly that of other atoms, so the barrier of the hopping atom's own step may differ."]}}, {"cell": 2, "solution_energy_eV": {"r²SCAN": -1.29, "PBEsol": -1.29, "RPBE": -1.13}, "barrier_eV": {"r²SCAN": 1.11, "PBEsol": 1.17, "RPBE": 1.05}, "top_over_the_element_eV": {"r²SCAN": -0.18, "PBEsol": -0.12, "RPBE": -0.07}, "end_over_start_eV": {"r²SCAN": 0.87, "PBEsol": 1.0, "RPBE": 0.93}, "log10_of_the_hop's_rate_per_s": {"100 °C": {"r²SCAN": -2.1, "PBEsol": -2.8, "RPBE": -1.3, "spread": 1.5}, "400 °C": {"r²SCAN": 4.8, "PBEsol": 4.4, "RPBE": 5.3, "spread": 0.9}}, "in_r²SCAN": {"start's_distance_from_the_void_Å": 0.6, "at_the_start": {"neighbours": {"Ni": {"count": 3, "shortest_Å": 2.31, "mean_Å": 2.51}, "Zr": {"count": 6, "shortest_Å": 2.64, "mean_Å": 2.73}}, "charge_e": -1.27, "volume_Å³": 19.7, "moment_μB": 0.0, "atoms_near": "Ni 1.40 0.43 1.79; Ni 0.09 -2.05 -1.49; Zr -2.42 -0.51 -0.93; Ni 1.54 2.09 -0.68; Zr 0.20 0.34 -2.67; Zr 2.67 -0.12 -0.50; Zr 0.60 -2.40 1.21; Zr -1.03 2.52 -0.41; Zr -1.76 0.36 2.20; Ni 0.59 2.95 1.66"}, "host_atoms_displaced_over_1_Å_at_the_start": {"Ni": 1}, "rise_in_the_cell's_pressure_on_insertion_GPa": 1.37, "estimated_change_at_a_relaxed_volume_eV": {"solution_energy": -0.07, "barrier": -0.05}, "at_the_top": {"neighbours": {"Ni": {"count": 3, "shortest_Å": 2.25, "mean_Å": 2.34}, "Zr": {"count": 4, "shortest_Å": 2.61, "mean_Å": 2.72}}, "charge_e": -0.92, "volume_Å³": 19.4, "moment_μB": 0.0, "atoms_near": "Ni 0.78 2.10 -0.20; Ni -1.31 -1.46 1.31; Ni 1.05 -0.50 2.12; Zr 1.04 -2.39 -0.14; Zr -2.02 1.46 0.92; Zr 2.29 0.35 -1.53; Zr -1.86 0.14 -2.14; Ni 0.41 -1.39 -2.75; Zr 0.69 2.37 2.36"}, "moving_most_across_the_top": "the guest", "at_the_end": {"neighbours": {"Ni": {"count": 3, "shortest_Å": 2.26, "mean_Å": 2.35}, "Zr": {"count": 7, "shortest_Å": 2.68, "mean_Å": 2.94}}, "charge_e": -1.07, "volume_Å³": 19.6, "moment_μB": 0.0}, "jump_Å": 2.2, "neighbours_left_behind": 4, "other_atoms_that_moved_over_1_Å": ["Ni 1.6"], "band": [[0.0, 0.0], [0.2, 0.17], [0.6, 0.5], [1.0, 0.75], [1.3, 0.94], [1.6, 1.15], [1.9, 1.03], [2.1, 1.08], [2.2, 1.0], [2.2, 0.94]], "other_bands'_tops_eV": ["1.15", "1.15", "1.40 (unfinished)", "1.42 (unfinished)", "1.58 (unfinished)"], "moved_with_spin": false, "rise_in_the_cell's_pressure_from_start_to_top_GPa": 0.44}}, {"cell": 2, "solution_energy_eV": {"r²SCAN": -0.71, "PBEsol": -0.69, "RPBE": -0.54}, "barrier_eV": {"r²SCAN": 0.35, "PBEsol": 0.29, "RPBE": 0.27}, "top_over_the_element_eV": {"r²SCAN": -0.36, "PBEsol": -0.4, "RPBE": -0.27}, "end_over_start_eV": {"r²SCAN": 0.24, "PBEsol": 0.16, "RPBE": 0.17}, "log10_of_the_hop's_rate_per_s": {"100 °C": {"r²SCAN": 8.2, "PBEsol": 9.0, "RPBE": 9.2, "spread": 1.0}, "400 °C": {"r²SCAN": 10.5, "PBEsol": 11.0, "RPBE": 11.1, "spread": 0.6}}, "in_r²SCAN": {"start's_distance_from_the_void_Å": 0.6, "at_the_start": {"neighbours": {"Ni": {"count": 3, "shortest_Å": 2.42, "mean_Å": 2.51}, "Zr": {"count": 7, "shortest_Å": 2.59, "mean_Å": 2.87}}, "charge_e": -1.2, "volume_Å³": 19.8, "moment_μB": 0.0, "atoms_near": "Ni -2.39 -0.35 -0.17; Ni 0.78 -0.19 2.37; Zr -0.73 2.27 -1.01; Zr 2.42 -0.98 0.14; Ni 1.93 1.59 -0.77; Zr -0.71 -2.16 1.51; Zr -0.39 -2.01 -1.95; Zr -1.88 0.89 2.02; Ni -1.67 0.13 -2.42; Zr 1.29 2.39 1.59; Zr 1.36 0.44 -2.98"}, "host_atoms_displaced_over_1_Å_at_the_start": {}, "rise_in_the_cell's_pressure_on_insertion_GPa": 1.38, "estimated_change_at_a_relaxed_volume_eV": {"solution_energy": -0.07, "barrier": -0.01}, "at_the_top": {"neighbours": {"Ni": {"count": 2, "shortest_Å": 2.31, "mean_Å": 2.33}, "Zr": {"count": 6, "shortest_Å": 2.6, "mean_Å": 2.86}}, "charge_e": -1.17, "volume_Å³": 21.4, "moment_μB": 0.0, "atoms_near": "Ni -1.53 1.72 -0.06; Ni -0.20 0.74 -2.23; Zr 0.84 -1.61 1.86; Zr 1.32 -1.41 -1.90; Zr 1.01 2.53 -0.66; Zr -1.92 -1.98 -0.59; Zr -0.24 1.52 2.36; Ni -2.67 0.35 -1.83; Zr -3.13 0.33 1.25; Ni 2.27 0.52 2.59; Ni -1.68 -0.92 2.99; Zr 3.55 0.00 0.34"}, "moving_most_across_the_top": "the guest", "at_the_end": {"neighbours": {"Ni": {"count": 3, "shortest_Å": 2.32, "mean_Å": 2.42}, "Zr": {"count": 6, "shortest_Å": 2.72, "mean_Å": 2.83}}, "charge_e": -1.1, "volume_Å³": 20.5, "moment_μB": 0.0}, "jump_Å": 2.23, "neighbours_left_behind": 5, "other_atoms_that_moved_over_1_Å": ["Ni 1.9"], "band": [[0.0, 0.0], [0.1, 0.08], [0.4, 0.24], [0.8, 0.25], [1.0, 0.21], [1.4, 0.37], [1.7, 0.45], [2.0, 0.38], [2.2, 0.31]], "other_bands'_tops_eV": ["0.45", "0.75", "1.10", "0.75 (unfinished)", "0.76 (unfinished)"], "moved_with_spin": false, "rise_in_the_cell's_pressure_from_start_to_top_GPa": 0.14}}, {"cell": 3, "took_the_site_of_a_host_atom": "Ni", "solution_energy_eV": {"r²SCAN": -0.93, "PBEsol": -0.92, "RPBE": -0.6}, "barrier_eV": {"r²SCAN": 1.5, "PBEsol": 1.37, "RPBE": 1.28}, "top_over_the_element_eV": {"r²SCAN": 0.57, "PBEsol": 0.44, "RPBE": 0.68}, "end_over_start_eV": {"r²SCAN": -0.41, "PBEsol": -0.52, "RPBE": -0.48}, "log10_of_the_hop's_rate_per_s": {"100 °C": {"r²SCAN": -7.3, "PBEsol": -5.6, "RPBE": -4.3, "spread": 3.0}, "400 °C": {"r²SCAN": 1.9, "PBEsol": 2.9, "RPBE": 3.6, "spread": 1.7}}, "in_r²SCAN": {"start's_distance_from_the_void_Å": 1.6, "at_the_start": {"neighbours": {"Ni": {"count": 2, "shortest_Å": 2.5, "mean_Å": 2.55}, "Zr": {"count": 8, "shortest_Å": 2.79, "mean_Å": 2.95}}, "charge_e": -1.33, "volume_Å³": 22.4, "moment_μB": 0.0, "atoms_near": "Ni 0.92 1.11 -2.05; Ni -0.67 -2.41 -0.73; Zr 1.07 -2.20 1.33; Zr 1.16 2.24 1.31; Zr -1.51 2.14 -1.11; Zr -2.60 -0.89 0.76; Zr -1.61 -0.67 -2.29; Ni -1.61 1.95 1.45; Zr 1.42 -1.67 -2.11; Zr -0.73 0.22 3.04; Zr 3.13 0.52 -0.65"}, "host_atoms_displaced_over_1_Å_at_the_start": {"Ni": 3}, "rise_in_the_cell's_pressure_on_insertion_GPa": 1.51, "estimated_change_at_a_relaxed_volume_eV": {"solution_energy": -0.08, "barrier": -0.01}, "at_the_top": {"neighbours": {"Ni": {"count": 2, "shortest_Å": 2.28, "mean_Å": 2.36}, "Zr": {"count": 6, "shortest_Å": 2.67, "mean_Å": 2.88}}, "charge_e": -1.2, "volume_Å³": 21.9, "moment_μB": 0.0, "atoms_near": "Ni -1.87 -0.85 -0.99; Ni 1.21 2.02 -0.63; Zr 2.64 -0.06 0.41; Zr 0.47 -2.30 -1.35; Zr 0.38 1.81 2.00; Zr -2.15 1.70 -0.31; Zr 0.37 -2.28 1.96; Zr -2.92 -1.08 1.30; Zr -0.63 1.72 -3.02; Ni -0.83 -0.89 -3.33"}, "moving_most_across_the_top": "the guest", "at_the_end": {"neighbours": {"Ni": {"count": 3, "shortest_Å": 2.35, "mean_Å": 2.44}, "Zr": {"count": 7, "shortest_Å": 2.73, "mean_Å": 2.88}}, "charge_e": -1.17, "volume_Å³": 19.6, "moment_μB": 0.0}, "jump_Å": 2.16, "neighbours_left_behind": 4, "other_atoms_that_moved_over_1_Å": ["Ni 2.7", "Ni 1.8", "Zr 1.0"], "band": [[0.0, 0.0], [0.2, 0.97], [0.1, 0.59], [1.1, 1.47], [2.1, 0.78], [2.3, 0.9], [2.2, -0.43]], "other_bands'_tops_eV": ["1.61", "1.73", "1.70 (unfinished)", "1.82 (unfinished)", "1.83 (unfinished)", "2.20 (unfinished)"], "proposed_paths_that_gave_no_band": 1, "moved_with_spin": false, "rise_in_the_cell's_pressure_from_start_to_top_GPa": 0.11}}, {"cell": 3, "solution_energy_eV": {"r²SCAN": -0.86, "PBEsol": -0.88, "RPBE": -0.74}, "barrier_eV": {"r²SCAN": 0.86, "PBEsol": 0.82, "RPBE": 0.86}, "top_over_the_element_eV": {"r²SCAN": 0.01, "PBEsol": -0.06, "RPBE": 0.12}, "end_over_start_eV": {"r²SCAN": 0.6, "PBEsol": 0.51, "RPBE": 0.55}, "log10_of_the_hop's_rate_per_s": {"100 °C": {"r²SCAN": 1.2, "PBEsol": 1.8, "RPBE": 1.3, "spread": 0.6}, "400 °C": {"r²SCAN": 6.7, "PBEsol": 7.0, "RPBE": 6.7, "spread": 0.3}}, "host_settled_by_eV": {"r²SCAN": 0.12}, "in_r²SCAN": {"start's_distance_from_the_void_Å": 0.9, "at_the_start": {"neighbours": {"Ni": {"count": 3, "shortest_Å": 2.33, "mean_Å": 2.48}, "Zr": {"count": 7, "shortest_Å": 2.73, "mean_Å": 2.93}}, "charge_e": -0.96, "volume_Å³": 19.5, "moment_μB": 0.0, "atoms_near": "Ni 1.65 1.13 1.19; Ni -0.04 2.42 -0.24; Ni -1.83 -0.55 1.87; Zr -2.48 1.13 -0.06; Zr 0.08 -1.44 -2.36; Zr 0.90 -1.37 2.24; Zr 2.83 -0.86 -0.40; Zr -1.45 -2.65 0.27; Ni -2.36 -0.79 -1.83; Zr -0.59 1.80 2.46; Zr -0.36 1.46 -2.73; Ni 1.26 -3.05 0.17"}, "host_atoms_displaced_over_1_Å_at_the_start": {"Ni": 1, "Zr": 1}, "rise_in_the_cell's_pressure_on_insertion_GPa": 1.56, "estimated_change_at_a_relaxed_volume_eV": {"solution_energy": -0.1, "barrier": 0.01}, "at_the_top": {"neighbours": {"Ni": {"count": 5, "shortest_Å": 2.22, "mean_Å": 2.44}, "Zr": {"count": 6, "shortest_Å": 2.66, "mean_Å": 3.03}}, "charge_e": -0.62, "volume_Å³": 17.1, "moment_μB": 0.0, "atoms_near": "Ni 1.49 -0.38 -1.60; Ni 1.11 1.05 1.93; Ni -1.96 -1.43 0.46; Ni -0.53 1.31 -2.05; Ni -0.25 -1.00 2.35; Zr -1.66 1.48 1.47; Zr 0.41 -2.68 0.36; Zr 0.64 2.86 -0.24; Ni 2.83 1.25 -0.33; Zr -2.72 0.00 -1.54; Zr 3.12 -0.93 0.83; Zr -0.27 -1.89 -2.77"}, "moving_most_across_the_top": "Ni, 2.2 Å from the guest", "at_the_end": {"neighbours": {"Ni": {"count": 4, "shortest_Å": 2.25, "mean_Å": 2.38}, "Zr": {"count": 6, "shortest_Å": 2.77, "mean_Å": 2.85}}, "charge_e": -0.84, "volume_Å³": 17.6, "moment_μB": 0.0}, "jump_Å": 3.36, "neighbours_left_behind": 7, "other_atoms_that_moved_over_1_Å": ["Ni 1.3", "Zr 1.2"], "band": [[0.0, 0.0], [0.3, 0.54], [1.3, 0.94], [1.6, 0.74], [1.7, 0.61], [2.0, 0.95], [2.2, 0.64], [2.2, 0.07], [2.3, -0.18], [2.7, 0.38], [3.4, 0.66]], "band's_warnings": ["neb_end_point"], "other_bands'_tops_eV": ["1.05", "1.97", "1.09 (unfinished)", "1.19 (unfinished)", "1.31 (unfinished)"], "moved_with_spin": false, "rise_in_the_cell's_pressure_from_start_to_top_GPa": -0.11}}], "run_times": ["a search for paths on the learned potential PET-MAD-S 1.6 (101 atoms): 3,095 s on 16 vCPUs (AMD EPYC).", "r²SCAN relaxations and elastic bands in our DFT code, for a guest in a void, 16 runs (101 atoms): 53 to 127 s each on one H100.", "searches for saddles and their ends with a learned potential, and not DFT, 8 runs (101 atoms): 127 to 234 s each on one shared H100.", "searches for lower electronic states, and single points in r²SCAN, PBEsol and RPBE, in our DFT code, 7 runs (100 to 101 atoms): 40 to 133 s each on one H100.", "a search for paths on the learned potential PET-MAD-S 1.6, 2 runs (101 atoms): 2,159 to 2,482 s each on 4 vCPUs (AMD EPYC).", "r²SCAN relaxation of an element's crystal in our DFT code (2 atoms): 7 s on 8 vCPUs (AMD EPYC).", "PBEsol relaxation of an element's crystal in our DFT code (2 atoms): 6 s on 8 vCPUs (AMD EPYC).", "RPBE relaxation of an element's crystal in our DFT code (2 atoms): 7 s on 8 vCPUs (AMD EPYC).", "searches for lower electronic states, and single points in r²SCAN, PBEsol and RPBE, in our DFT code, 3 runs (100 atoms): 38 to 57 s each on one H200."]}